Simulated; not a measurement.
{"formula": "SrNb2O6", "space_group": "C2/m", "property": "electric field gradients and quadrupole couplings", "method": {"name": "r²SCAN", "program": "dft", "known_error": "In our tests on 74 crystals, 83 quadrupole couplings of various elements lay typically 10% from the measured ones, and within 25% four times in five, though small ones can be far off."}, "notes": ["The gradients are for atoms at rest. Vzz is the tensor's principal value of largest size. A coupling is the size of eQVzz/h, for the isotope's tabulated quadrupole moment Q (Stone, IAEA, INDC(NDS)-0833, 2021). A site's number counts its element's sites in the structure's order.", "The remaining notes are on the crystal's structure and ground state.", "In a wide-gap oxide of Ti, V, Nb, Ta, Mo or W, the gap in r²SCAN is typically 0 to 15% below the measured edge of absorption, by our tests."], "caution": "Some of these results are doubtful; see the notes after them.", "structure": {"cell": {"a": 9.989, "b": 3.868, "c": 7.539, "beta": 114.58}, "sites": [["Sr", "2a", 0, 0, 0], ["Nb", "4i", 0.1776, 0, 0.6214], ["O", "4i", 0.0153, 0, 0.6775], ["O", "4i", 0.3, 0, 0.4342], ["O", "4i", 0.3266, 0, 0.8626]], "relaxed_in": "r²SCAN", "starting_structure": "a calculated one from the Alexandria database"}, "values": {"sites": {"Sr": {"Vzz_1e21_V_per_m2": 5.25, "asymmetry": 0.15, "isotope": "87Sr", "quadrupole_coupling_size_MHz": 38.7, "highest_NQR_line_MHz": 6.45}, "Nb": {"Vzz_1e21_V_per_m2": -3.57, "asymmetry": 0.24, "Vzz_axis": "at 40° to its shortest bond (to O)", "isotope": "93Nb", "quadrupole_coupling_size_MHz": 27.6, "highest_NQR_line_MHz": 4.58}, "O1": {"Vzz_1e21_V_per_m2": 2.02, "asymmetry": 0.26, "isotope": "17O", "quadrupole_coupling_size_MHz": 1.25, "highest_NQR_line_MHz": 0.37}, "O2": {"Vzz_1e21_V_per_m2": -3.48, "asymmetry": 0.95, "isotope": "17O", "quadrupole_coupling_size_MHz": 2.15, "highest_NQR_line_MHz": 0.575}, "O3": {"Vzz_1e21_V_per_m2": -2.05, "asymmetry": 0.5, "isotope": "17O", "quadrupole_coupling_size_MHz": 1.27, "highest_NQR_line_MHz": 0.363}}}, "ground_state": {"method": "r²SCAN", "program": "dft", "energy_above_hull_meV_per_atom": 23, "magnetic_order": "none"}, "notes_on_the_results": {"notes": ["By Löwdin's projections, Nb's d orbitals hold 3.06 electrons, and dxy + dx²−y² − (dxz + dyz)/2 − dz² is −0.13, with z along the axis of Vzz. These counts move charge from anions to cations, so they compare only between sites with like neighbours, and to about 0.03 electron. A positive imbalance makes Vzz more positive, but uneven p orbitals, which aren't counted, often outweigh it.", "Where the asymmetry is near 1, Vzz's sign and axis say little.", "The remaining notes are on the crystal's structure and ground state.", "The crystal lies 23 meV per atom above another structure of this formula, a measured one (COD 1530911) in space group P2_1/c."]}, "run_times": {"this_property": ["r²SCAN single point with electric field gradients (9 atoms, 288 k-points): 13 s on 4 vCPUs (AMD EPYC).", "r²SCAN single point (9 atoms, 288 k-points): 15 s on 4 vCPUs (AMD EPYC).", "Together these used 1.9 vCPU-minutes."]}}